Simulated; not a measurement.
{"formula": "SrPu2O8", "space_group": "C2/m", "property": "relaxed structure and formation energy", "method": {"name": "r²SCAN", "program": "dft", "known_error": "On compounds of Pa to Cm in our tests, with or without rVV10, it missed over 50 measured formation enthalpies by 0.07 to 0.08 eV per atom and 147 volumes by 2.2% on average."}, "notes": ["A learned potential took the relaxation's first steps, and DFT finished it. No distortion of lower symmetry was looked for, except any that an order of spins or orbitals brings, so the crystal may be unstable against one.", "The values with spin–orbit coupling rest on a further run, with no atom moved and the spins started along c. All the others leave it out. With Pa to Cm we haven't tested the coupling's effect on the formation energy against measurement, and it can differ much between functionals and between programs.", "The hull is built from a list of measured and predicted phases of these elements, in the same method. Most of those were relaxed by a learned potential and then loosely by DFT, which in a few left the potential's cell as it was.", "In our tests the cohesive energies of Th to Cm missed by up to 1 eV per atom.", "The density takes Pu's mass number as 244.", "A label such as O1 counts that element's sites, in the structure's order.", "Our list of phases has no other structure of this formula, so none was compared.", "A partly filled 5f shell has several states in r²SCAN, and a calculation can end in one that is up to 0.1 eV per atom above the lowest, with another gap and another ranking of the magnetic orders.", "The moments on plutonium are the spins alone, without the orbital moment, which opposes the spin and is usually as large or larger. The real moments on plutonium, and their order, may be quite different, or they may vanish.", "Plutonium has no stable isotope, so this crystal is radioactive.", "With spin–orbit coupling a gap in r²SCAN is usually too narrow, so it needn't be nearer the real one than the gap without.", "r²SCAN can choose the wrong magnetic order, or give one to a crystal that really has none."], "structure": {"cell": {"a": 10.104, "b": 6.799, "c": 5.593, "beta": 102.24}, "sites": [["Sr", "2a", 0, 0, 0], ["Pu", "4i", 0.2765, 0, 0.5288], ["O", "4i", 0.181, 0, 0.7631], ["O", "4i", 0.3753, 0, 0.3035], ["O", "8j", 0.1457, 0.2103, 0.3318]], "relaxed_in": "r²SCAN", "before_relaxation": {"source": "a calculated one from the Alexandria database", "space_group": "C2/m", "cell": {"a": 10.384, "b": 6.817, "c": 5.614, "beta": 102.45}, "sites": [["Sr", "2a", 0, 0, 0], ["Pu", "4i", 0.2769, 0, 0.5337], ["O", "4i", 0.1804, 0, 0.7696], ["O", "4i", 0.3775, 0, 0.3089], ["O", "8j", 0.1483, 0.2107, 0.3315]]}}, "values": {"formation_energy_eV_per_atom": -2.472, "energy_above_hull_meV_per_atom": 157, "cohesive_energy_eV_per_atom": 5.29, "band_gap_eV": 1.19, "gap_is_direct": true, "least_direct_gap_eV": 1.19, "density_g_per_cm3": 6.22, "volume_Å3_per_atom": 17.07, "magnetic_order": "antiferromagnetic", "kind_of_order_is_decided_in_this_method": true, "net_moment_μB_per_formula_unit": 0.0, "formation_energy_with_spin_orbit_eV_per_atom": -2.557, "band_gap_with_spin_orbit_eV": 0.85, "dimensions_of_bonding": 3, "is_polar": false, "nearest_neighbours_Å": {"Pu–O": 1.76, "Sr–O": 2.48}, "neighbours": {"Sr": "6 O (2 at 2.48 and 4 at 2.55 Å) [SrO₆ octahedron, angles 68 to 112°]", "Pu": "6 O (2 at 1.76 to 1.79 and 4 at 2.10 to 2.20 Å, the nearest two 178° apart)", "O1": "1 Pu at 1.79 Å and 1 Sr at 2.48 Å", "O2": "1 Pu at 1.76 Å", "O3": "2 Pu at 2.10 and 2.20 Å (107° apart) and 1 Sr at 2.55 Å"}, "shortest_distances_of_other_pairs_Å": {"Pu–Pu": 3.45, "Sr–Pu": 3.61}, "lowest_mixture_of_other_formulas": [{"formula": "SrPuO4", "space_group": "Pbcm", "share_of_atoms": 0.545, "formation_energy_eV_per_atom": -3.02, "structure_is_by_analogy": true}, {"formula": "PuO2", "space_group": "Fm-3m", "share_of_atoms": 0.273, "formation_energy_eV_per_atom": -3.581, "structure_is_from": "the Materials Project"}, {"formula": "O2", "space_group": "C2/m", "share_of_atoms": 0.182, "formation_energy_eV_per_atom": -0.028, "structure_is_from": "the Materials Project"}], "energy_above_that_mixture_meV_per_atom": 157}, "notes_on_the_results": {"notes": ["Through its 6 O, Sr shares edges with 2 Pu, and corners with 6 Pu. Through its 6 O, Pu shares edges with 1 Sr and 2 Pu, and corners with 3 Sr.", "The formation energy is relative to fcc Sr (ferromagnetic in r²SCAN, unlike the real metal; the moments lower that metal by about 8 meV per Sr atom), distorted δ-Pu (not its usual form, antiferromagnetic in r²SCAN, unlike the real metal) and O₂ molecules.", "The band gap is direct, at Γ. r²SCAN puts the filled 5f levels of plutonium too high and the empty ones too low, so the real gap may be much wider than r²SCAN's, as it was by 1.5 to 2 eV in our tests of three dioxides."]}, "run_times": {"relaxation_and_ground_state": ["The learned potential PET-OMat, first guess at the structure, which DFT may not use (11 atoms): 7 s on 4 vCPUs (AMD EPYC).", "r²SCAN single point, 4 runs (11 atoms): from 14 s (64 k-points, light settings) to 41 s (64 k-points, spin-polarised, light settings) on 4 vCPUs (Intel Xeon), summing to 2.0 min.", "r²SCAN single point, 25 runs (spin-polarised): from 7 s to 72 s (both of those: 22 atoms, 32 k-points, light settings) on 16 vCPUs, summing to 12 min.", "r²SCAN relaxation (11 atoms, 105 k-points, spin-polarised, 10 steps): 92 s on 16 vCPUs (Intel Xeon).", "r²SCAN single point with band energies, 2 runs (11 atoms, 216 k-points, spin-polarised): 46 s (bands at 15 k-points) and 57 s (bands at 102 k-points) on 16 vCPUs (Intel Xeon).", "r²SCAN single point with band energies (11 atoms, 30 k-points, bands at 11 k-points, spin-polarised): 62 s on 4 vCPUs (Intel Xeon).", "r²SCAN+SOC single point with band energies, 2 runs (11 atoms, 30 k-points): 50 s (bands at 11 k-points) and 5.6 min (with a search for the band edges over many further k-points) on 16 vCPUs (Intel Xeon).", "Together these used 6.0 vCPU-hours."]}}